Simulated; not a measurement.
{"formula": "KPaOS2", "space_group": "P4/mmm", "property": "relaxed structure and formation energy", "method": {"name": "r²SCAN", "program": "dft", "known_error": "On compounds of Pa to Cm in our tests, with or without rVV10, it missed over 50 measured formation enthalpies by 0.07 to 0.08 eV per atom and 147 volumes by 2.2% on average. Its competing phases and elements may have used any of our builds. Put on one zero, their energies agreed within 0.13 meV per atom in nine of ten, but about one magnetic run in fifty ended in another state."}, "notes": ["A learned potential took the relaxation's first steps, and DFT finished it. No distortion of lower symmetry was looked for, except any that an order of spins or orbitals brings, so the crystal may be unstable against one.", "The values with spin–orbit coupling rest on a further run, with no atom moved. All the others leave it out. With Pa to Cm we haven't tested the coupling's effect on the formation energy against measurement, and it can differ much between functionals and between programs.", "The hull is built from a list of measured and predicted phases of these elements, in the same method. Most of those were relaxed by a learned potential and then loosely by DFT, which in a few left the potential's cell as it was.", "In our tests the cohesive energies of Th to Cm missed by up to 1 eV per atom.", "Our list of phases has no other structure of this formula, so none was compared.", "Few compounds of Pa have been made, so a missing competing phase is likelier than usual.", "Protactinium has no stable isotope, so this crystal is radioactive.", "The gap in r²SCAN is typically 20 to 30% too narrow, by our tests.", "With spin–orbit coupling a gap in r²SCAN is usually too narrow, so it needn't be nearer the real one than the gap without."], "structure": {"cell": {"a": 5.352, "c": 4.194}, "sites": [["K", "1a", 0, 0, 0], ["Pa", "1d", 0.5, 0.5, 0.5], ["O", "1c", 0.5, 0.5, 0], ["S", "2e", 0, 0.5, 0.5]], "relaxed_in": "r²SCAN", "before_relaxation": {"source": "a calculated one from the Alexandria database", "space_group": "P4/mmm", "cell": {"a": 5.365, "c": 4.227}, "sites": [["K", "1a", 0, 0, 0], ["Pa", "1d", 0.5, 0.5, 0.5], ["O", "1c", 0.5, 0.5, 0], ["S", "2e", 0, 0.5, 0.5]]}}, "values": {"formation_energy_eV_per_atom": -2.383, "energy_above_hull_meV_per_atom": 0, "cohesive_energy_eV_per_atom": 5.58, "band_gap_eV": 1.67, "gap_is_direct": true, "least_direct_gap_eV": 1.67, "density_g_per_cm3": 4.84, "volume_Å3_per_atom": 24.02, "magnetic_order": "none", "formation_energy_with_spin_orbit_eV_per_atom": -2.398, "band_gap_with_spin_orbit_eV": 1.4, "least_direct_gap_with_spin_orbit_eV": 1.4, "dimensions_of_bonding": 3, "is_polar": false, "nearest_neighbours_Å": {"Pa–O": 2.1, "Pa–S": 2.68, "K–S": 3.4}, "neighbours": {"K": "8 S at 3.40 Å [KS₈ cube]", "Pa": "2 O at 2.10 Å (180° apart) and 4 S at 2.68 Å [PaO₂S₄ octahedron]", "O": "2 Pa at 2.10 Å (180° apart)", "S": "2 Pa at 2.68 Å (180° apart) and 4 K at 3.40 Å"}, "shortest_distances_of_other_pairs_Å": {"K–O": 3.78}, "lowest_mixture_of_other_formulas": [{"formula": "K3PaS4", "space_group": "P2/c", "share_of_atoms": 0.4, "formation_energy_eV_per_atom": -1.758, "structure_is_by_analogy": true}, {"formula": "Pa2O4S", "space_group": "Cmmm", "share_of_atoms": 0.35, "formation_energy_eV_per_atom": -3.461, "structure_is_from": "our own calculations"}, {"formula": "KPaS3", "space_group": "R-3", "share_of_atoms": 0.25, "formation_energy_eV_per_atom": -1.817, "structure_is_by_analogy": true}], "energy_above_that_mixture_meV_per_atom": -15}, "notes_on_the_results": {"notes": ["Through its 2 O and 4 S, Pa shares corners with 6 Pa (Pa–O/S–Pa 180°). That count leaves out K.", "The formation energy is relative to bcc K, tetragonal Pa, O₂ molecules and orthorhombic S₈.", "The relaxed crystal is itself among the listed phases, one from Alexandria.", "No moments survive from a start with parallel spins.", "The band gap is direct, at A."]}, "run_times": {"relaxation_and_ground_state": ["The learned potential PET-MAD, first guess at the structure, which DFT may not use (5 atoms): 13 s on 4 vCPUs (AMD EPYC).", "r²SCAN single point, 3 runs (5 atoms): from 5 s (48 k-points) to 7 s (72 k-points, spin-polarised) on 4 vCPUs (AMD EPYC), summing to 18 s.", "r²SCAN relaxation (5 atoms, 72 k-points, 5 steps): 8 s on 4 vCPUs (AMD EPYC).", "r²SCAN single point with band energies, 2 runs (5 atoms, 72 k-points): 6 s (bands at 7 k-points) and 7 s (bands at 59 k-points) on 4 vCPUs (AMD EPYC).", "r²SCAN+SOC single point with band energies (5 atoms, 48 k-points, bands at 8 k-points): 9 s on 4 vCPUs (AMD EPYC).", "r²SCAN+SOC single point with band energies (5 atoms, 48 k-points, with a search for the band edges over many further k-points): 6 s on 16 vCPUs (AMD EPYC).", "Together these used 5.7 vCPU-minutes."]}}